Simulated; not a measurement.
{"formula": "NaAuSiH6", "space_group": "P1", "property": "band gap", "method": {"name": "HSE06, without phonons or spin–orbit coupling, but for the values that name the coupling", "program": "dft", "known_error": "In our tests on crystals other than halides to which it gave 4 to 6 eV, HSE06 missed 14 measured band gaps by 0.4 eV on average, nearly always too narrow, and 28 edges of absorption by as much, either way."}, "notes": ["The change that spin–orbit coupling makes to the gap is from HSE06 made self-consistent with it.", "Coordinates of k are in the reciprocal axes of the conventional cell."], "structure": {"cell": {"a": 4.142, "b": 5.23, "c": 6.677, "alpha": 111.11, "beta": 91.66, "gamma": 107.17}, "sites": [["Na", "1a", 0, 0, 0], ["Au", "1a", 0.3219, 0.5315, 0.911], ["Si", "1a", 0.6426, 0.5913, 0.4423], ["H", "1a", 0.1861, 0.1871, 0.7565], ["H", "1a", 0.3303, 0.3308, 0.3591], ["H", "1a", 0.4622, 0.8811, 0.066], ["H", "1a", 0.544, 0.8567, 0.5211], ["H", "1a", 0.8547, 0.5889, 0.2655], ["H", "1a", 0.845, 0.5703, 0.621]], "relaxed_in": "r²SCAN+rVV10", "starting_structure": "a calculated one from the Alexandria database"}, "values": {"band_gap_eV": 4.08, "gap_type": "indirect", "valence_top_at": "zone-boundary point k = (0, 0.5, −0.5)", "conduction_bottom_at": "zone-boundary point k = (0.5, 0, 0)", "least_direct_gap_eV": 4.18, "least_direct_gap_at": "zone-boundary point k = (0.5, 0, 0)", "band_gap_with_spin_orbit_eV": 3.92, "least_direct_gap_with_spin_orbit_eV": 4.01}, "ground_state": {"method": "r²SCAN+rVV10", "program": "dft", "energy_above_hull_meV_per_atom": 72, "band_gap_eV": 3.48, "band_gap_with_spin_orbit_eV": 3.29, "magnetic_order": "none"}, "run_times": {"this_property": ["HSE06 single point with band energies, 2 runs (9 atoms): 9 s (60 k-points, bands at 8 k-points) and 11 s (36 k-points, bands at 3 k-points) on 16 vCPUs.", "HSE06+SOC single point with band energies (9 atoms, 36 k-points, bands at 3 k-points): 38 s on 16 vCPUs (Intel Xeon).", "Together these used 15 vCPU-minutes."]}}